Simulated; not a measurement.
{"material": "amorphous Zr₀.₆Hf₀.₄O₁.₂₂N₀.₅₂ on 4H-SiC", "family": "amorphous insulators on GaN and silicon carbide", "design": {"channel": "4H-SiC", "host": "Zr", "guest": "Hf", "share": 0.4, "nitrogen": 0.3}, "what": "one periodic stack of amorphous Zr₀.₆Hf₀.₄O₁.₂₂N₀.₅₂ and 4H-SiC(0001), with two interfaces", "formula": "Hf14Zr21C120H24N22O49Si120", "method": "Quenched from the melt with the learned potential PET-MAD, and partly relaxed in r²SCAN with the channel's inner planes held. The barriers use this stack's line-up, HSE06 edges for the channel, and dielectric-dependent PBE0 edges for the vibrating glass. The channel is two mirrored halves, whose backs are capped with hydrogen and face each other across a gap.", "check_against_measurements": {"summary": "Barriers for holes were compared with 18 photoemission values from three groups, mostly of simple oxides on GaN. A change of insulator within one group's values was 0.63 eV off, against 1.03 eV for predicting no change, but among the metal oxides alone it was hardly better than predicting no change. Barriers for electrons failed the same check (1.6 eV off, no better than no change), and oxynitrides, the interface's own dipole and the other properties are unchecked.", "properties": {"barrier for holes": {"bar": "missed, with an error in a change of 0.63 eV, where 0.5 was allowed and predicting no change gives 1.03", "least_change_taken_as_resolved": "0.65 eV"}}, "failed": {"barrier for electrons": "an error in a change of 1.63 eV, against a bar of 0.50 and 1.60 for predicting no change"}}, "known_limit": "Against 12 measured cases on GaN and SiC, ten of this method's conduction edges were within about 0.8 eV, as often high as low. MgO's was about 3 eV too low, and that of an oxide of Al and Ti 1.5 eV too high. So a change in the barrier for electrons between insulators was no better than predicting none.", "caveats": ["By our own rule, a cell is partly crystallised if its cations' strongest Bragg peak is over half a perfect crystal's. Glassy ones have 0.15 to 0.4 of it, and some lie between.", "The hybrid's gaps of these glasses can miss those of real films by about 2 eV either way. Silica's is 9.9 eV against a measured 8.9 (Afanas'ev and Stesmans, 2000), and MgO's barriers on GaN are 2.3 eV for holes and 0.1 for electrons, against a measured 1.2 and 2.8 (Supardan and colleagues, 2019)."], "quench_ps": 13.8, "partly_crystallised": false, "strongest_bragg_peak_of_the_cations": 0.341, "barriers_ev": {"electrons": -0.341, "holes": 1.144}, "r2scan_gap_at_one_k_point_ev": 1.793, "largest_force_left_ev_angstrom": 0.379, "structure_from_learned_potential": {"lattice_angstrom": [[9.228, 5.328, 0.0], [-9.228, 5.328, 0.0], [0.0, 0.0, 43.961]], "sites_fractional": [["Si", 0.9966, 0.5, 0.6233], ["Si", 0.1618, 0.8325, 0.6239], ["Si", 0.9977, 0.9977, 0.6239], ["Si", 0.1637, 0.3329, 0.6231], ["Si", 0.3305, 0.6695, 0.6223], ["Si", 0.3311, 0.166, 0.624], ["Si", 0.4958, 0.4994, 0.6245], ["Si", 0.6647, 0.834, 0.6218], ["Si", 0.4986, 0.0012, 0.6216], ["Si", 0.6638, 0.3323, 0.6247], ["Si", 0.8296, 0.6654, 0.6241], ["Si", 0.831, 0.1661, 0.6224], ["C", 0.1632, 0.6671, 0.6091], ["C", 0.3301, 0.9997, 0.6093], ["C", 0.1643, 0.1657, 0.61], ["C", 0.3303, 0.5002, 0.6094], ["C", 0.4982, 0.8345, 0.6084], ["C", 0.4971, 0.3328, 0.61], ["C", 0.6633, 0.6648, 0.6092], ["C", 0.8336, 0.0003, 0.609], ["C", 0.6651, 0.1678, 0.6087], ["C", 0.8294, 0.4992, 0.6094], ["C", 0.9958, 0.832, 0.6093], ["C", 0.9987, 0.3336, 0.6093], ["Si", 0.1657, 0.6668, 0.5661], ["Si", 0.3326, 0.0001, 0.5662], ["Si", 0.1663, 0.1664, 0.5664], ["Si", 0.3329, 0.4998, 0.5662], ["Si", 0.4996, 0.8335, 0.5656], ["Si", 0.4997, 0.3334, 0.5666], ["Si", 0.6661, 0.6657, 0.5663], ["Si", 0.8338, 1.0, 0.566], ["Si", 0.6664, 0.1673, 0.5659], ["Si", 0.8323, 0.4999, 0.5664], ["Si", 0.999, 0.8329, 0.5663], ["Si", 0.9999, 0.3336, 0.5661], ["C", 0.1667, 0.5, 0.5519], ["C", 0.3333, 0.8333, 0.5519], ["C", 0.1667, 1.0, 0.5519], ["C", 0.3333, 0.3333, 0.5519], ["C", 0.5, 0.6667, 0.5519], ["C", 0.5, 0.1667, 0.5519], ["C", 0.6667, 0.5, 0.5519], ["C", 0.8333, 0.8333, 0.5519], ["C", 0.6667, 1.0, 0.5519], ["C", 0.8333, 0.3333, 0.5519], ["C", 0.0, 0.6667, 0.5519], ["C", 0.0, 0.1667, 0.5519], ["Si", 0.1667, 0.5, 0.5088], ["Si", 0.3333, 0.8333, 0.5088], ["Si", 0.1667, 1.0, 0.5088], ["Si", 0.3333, 0.3333, 0.5088], ["Si", 0.5, 0.6667, 0.5088], ["Si", 0.5, 0.1667, 0.5088], ["Si", 0.6667, 0.5, 0.5088], ["Si", 0.8333, 0.8333, 0.5088], ["Si", 0.6667, 1.0, 0.5088], ["Si", 0.8333, 0.3333, 0.5088], ["Si", 0.0, 0.6667, 0.5088], ["Si", 0.0, 0.1667, 0.5088], ["C", 0.1667, 0.6667, 0.4945], ["C", 0.3333, 0.0, 0.4945], ["C", 0.1667, 0.1667, 0.4945], ["C", 0.3333, 0.5, 0.4945], ["C", 0.5, 0.8333, 0.4945], ["C", 0.5, 0.3333, 0.4945], ["C", 0.6667, 0.6667, 0.4945], ["C", 0.8333, 0.0, 0.4945], ["C", 0.6667, 0.1667, 0.4945], ["C", 0.8333, 0.5, 0.4945], ["C", 0.0, 0.8333, 0.4945], ["C", 0.0, 0.3333, 0.4945], ["Si", 0.1667, 0.6667, 0.4515], ["Si", 0.3333, 0.0, 0.4515], ["Si", 0.1667, 0.1667, 0.4515], ["Si", 0.3333, 0.5, 0.4515], ["Si", 0.5, 0.8333, 0.4515], ["Si", 0.5, 0.3333, 0.4515], ["Si", 0.6667, 0.6667, 0.4515], ["Si", 0.8333, 0.0, 0.4515], ["Si", 0.6667, 0.1667, 0.4515], ["Si", 0.8333, 0.5, 0.4515], ["Si", 0.0, 0.8333, 0.4515], ["Si", 0.0, 0.3333, 0.4515], ["C", 1.0, 0.5, 0.4374], ["C", 0.1667, 0.8333, 0.4374], ["C", 0.0, 0.0, 0.4374], ["C", 0.1667, 0.3333, 0.4374], ["C", 0.3333, 0.6667, 0.4374], ["C", 0.3333, 0.1667, 0.4374], ["C", 0.5, 0.5, 0.4374], ["C", 0.6667, 0.8333, 0.4374], ["C", 0.5, 1.0, 0.4374], ["C", 0.6667, 0.3333, 0.4374], ["C", 0.8333, 0.6667, 0.4374], ["C", 0.8333, 0.1667, 0.4374], ["Si", 1.0, 0.5, 0.3943], ["Si", 0.1667, 0.8333, 0.3943], ["Si", 0.0, 0.0, 0.3943], ["Si", 0.1667, 0.3333, 0.3943], ["Si", 0.3333, 0.6667, 0.3943], ["Si", 0.3333, 0.1667, 0.3943], ["Si", 0.5, 0.5, 0.3943], ["Si", 0.6667, 0.8333, 0.3943], ["Si", 0.5, 1.0, 0.3943], ["Si", 0.6667, 0.3333, 0.3943], ["Si", 0.8333, 0.6667, 0.3943], ["Si", 0.8333, 0.1667, 0.3943], ["C", 0.1667, 0.6667, 0.3799], ["C", 0.3333, 0.0, 0.3799], ["C", 0.1667, 0.1667, 0.3799], ["C", 0.3333, 0.5, 0.3799], ["C", 0.5, 0.8333, 0.3799], ["C", 0.5, 0.3333, 0.3799], ["C", 0.6667, 0.6667, 0.3799], ["C", 0.8333, 0.0, 0.3799], ["C", 0.6667, 0.1667, 0.3799], ["C", 0.8333, 0.5, 0.3799], ["C", 0.0, 0.8333, 0.3799], ["C", 0.0, 0.3333, 0.3799], ["H", 0.1667, 0.6667, 0.3556], ["H", 0.3333, 0.0, 0.3556], ["H", 0.1667, 0.1667, 0.3556], ["H", 0.3333, 0.5, 0.3556], ["H", 0.5, 0.8333, 0.3556], ["H", 0.5, 0.3333, 0.3556], ["H", 0.6667, 0.6667, 0.3556], ["H", 0.8333, 0.0, 0.3556], ["H", 0.6667, 0.1667, 0.3556], ["H", 0.8333, 0.5, 0.3556], ["H", 0.0, 0.8333, 0.3556], ["H", 0.0, 0.3333, 0.3556], ["Si", 0.0006, 0.5046, 0.9987], ["Si", 0.1707, 0.8412, 0.998], ["Si", 0.0018, 0.0044, 0.9995], ["Si", 0.1663, 0.337, 0.0004], ["Si", 0.3344, 0.6681, 0.9993], ["Si", 0.3375, 0.1693, 0.0005], ["Si", 0.4942, 0.4933, 0.9977], ["Si", 0.6662, 0.832, 0.9992], ["Si", 0.5039, 0.0028, 0.0004], ["Si", 0.6677, 0.3365, 0.0003], ["Si", 0.8366, 0.6732, 0.9994], ["Si", 0.8333, 0.1684, 0.9998], ["C", 0.1677, 0.6713, 0.013], ["C", 0.3355, 0.0025, 0.0142], ["C", 0.169, 0.1703, 0.0137], ["C", 0.333, 0.501, 0.0141], ["C", 0.5013, 0.8344, 0.014], ["C", 0.501, 0.3342, 0.0145], ["C", 0.6648, 0.664, 0.0129], ["C", 0.8333, 0.0008, 0.0133], ["C", 0.669, 0.1701, 0.0143], ["C", 0.8352, 0.5046, 0.0138], ["C", 0.0031, 0.8382, 0.0136], ["C", 0.9999, 0.3367, 0.0138], ["Si", 0.1668, 0.6676, 0.0566], ["Si", 0.3334, 0.0001, 0.0572], ["Si", 0.1672, 0.1673, 0.0571], ["Si", 0.3335, 0.5003, 0.057], ["Si", 0.5002, 0.8332, 0.057], ["Si", 0.5002, 0.3338, 0.0573], ["Si", 0.666, 0.6657, 0.0565], ["Si", 0.8331, 0.9998, 0.0568], ["Si", 0.6672, 0.1673, 0.0573], ["Si", 0.8339, 0.5011, 0.057], ["Si", 0.0006, 0.834, 0.0569], ["Si", 0.0001, 0.3344, 0.0571], ["C", 0.1667, 0.5, 0.0715], ["C", 0.3333, 0.8333, 0.0715], ["C", 0.1667, 1.0, 0.0715], ["C", 0.3333, 0.3333, 0.0715], ["C", 0.5, 0.6667, 0.0715], ["C", 0.5, 0.1667, 0.0715], ["C", 0.6667, 0.5, 0.0715], ["C", 0.8333, 0.8333, 0.0715], ["C", 0.6667, 1.0, 0.0715], ["C", 0.8333, 0.3333, 0.0715], ["C", 0.0, 0.6667, 0.0715], ["C", 0.0, 0.1667, 0.0715], ["Si", 0.1667, 0.5, 0.1145], ["Si", 0.3333, 0.8333, 0.1145], ["Si", 0.1667, 1.0, 0.1145], ["Si", 0.3333, 0.3333, 0.1145], ["Si", 0.5, 0.6667, 0.1145], ["Si", 0.5, 0.1667, 0.1145], ["Si", 0.6667, 0.5, 0.1145], ["Si", 0.8333, 0.8333, 0.1145], ["Si", 0.6667, 1.0, 0.1145], ["Si", 0.8333, 0.3333, 0.1145], ["Si", 0.0, 0.6667, 0.1145], ["Si", 0.0, 0.1667, 0.1145], ["C", 0.1667, 0.6667, 0.1289], ["C", 0.3333, 0.0, 0.1289], ["C", 0.1667, 0.1667, 0.1289], ["C", 0.3333, 0.5, 0.1289], ["C", 0.5, 0.8333, 0.1289], ["C", 0.5, 0.3333, 0.1289], ["C", 0.6667, 0.6667, 0.1289], ["C", 0.8333, 0.0, 0.1289], ["C", 0.6667, 0.1667, 0.1289], ["C", 0.8333, 0.5, 0.1289], ["C", 0.0, 0.8333, 0.1289], ["C", 0.0, 0.3333, 0.1289], ["Si", 0.1667, 0.6667, 0.1718], ["Si", 0.3333, 0.0, 0.1718], ["Si", 0.1667, 0.1667, 0.1718], ["Si", 0.3333, 0.5, 0.1718], ["Si", 0.5, 0.8333, 0.1718], ["Si", 0.5, 0.3333, 0.1718], ["Si", 0.6667, 0.6667, 0.1718], ["Si", 0.8333, 0.0, 0.1718], ["Si", 0.6667, 0.1667, 0.1718], ["Si", 0.8333, 0.5, 0.1718], ["Si", 0.0, 0.8333, 0.1718], ["Si", 0.0, 0.3333, 0.1718], ["C", 1.0, 0.5, 0.186], ["C", 0.1667, 0.8333, 0.186], ["C", 0.0, 0.0, 0.186], ["C", 0.1667, 0.3333, 0.186], ["C", 0.3333, 0.6667, 0.186], ["C", 0.3333, 0.1667, 0.186], ["C", 0.5, 0.5, 0.186], ["C", 0.6667, 0.8333, 0.186], ["C", 0.5, 1.0, 0.186], ["C", 0.6667, 0.3333, 0.186], ["C", 0.8333, 0.6667, 0.186], ["C", 0.8333, 0.1667, 0.186], ["Si", 1.0, 0.5, 0.2291], ["Si", 0.1667, 0.8333, 0.2291], ["Si", 0.0, 0.0, 0.2291], ["Si", 0.1667, 0.3333, 0.2291], ["Si", 0.3333, 0.6667, 0.2291], ["Si", 0.3333, 0.1667, 0.2291], ["Si", 0.5, 0.5, 0.2291], ["Si", 0.6667, 0.8333, 0.2291], ["Si", 0.5, 1.0, 0.2291], ["Si", 0.6667, 0.3333, 0.2291], ["Si", 0.8333, 0.6667, 0.2291], ["Si", 0.8333, 0.1667, 0.2291], ["C", 0.1667, 0.6667, 0.2434], ["C", 0.3333, 0.0, 0.2434], ["C", 0.1667, 0.1667, 0.2434], ["C", 0.3333, 0.5, 0.2434], ["C", 0.5, 0.8333, 0.2434], ["C", 0.5, 0.3333, 0.2434], ["C", 0.6667, 0.6667, 0.2434], ["C", 0.8333, 0.0, 0.2434], ["C", 0.6667, 0.1667, 0.2434], ["C", 0.8333, 0.5, 0.2434], ["C", 0.0, 0.8333, 0.2434], ["C", 0.0, 0.3333, 0.2434], ["H", 0.1667, 0.6667, 0.2678], ["H", 0.3333, 0.0, 0.2678], ["H", 0.1667, 0.1667, 0.2678], ["H", 0.3333, 0.5, 0.2678], ["H", 0.5, 0.8333, 0.2678], ["H", 0.5, 0.3333, 0.2678], ["H", 0.6667, 0.6667, 0.2678], ["H", 0.8333, 0.0, 0.2678], ["H", 0.6667, 0.1667, 0.2678], ["H", 0.8333, 0.5, 0.2678], ["H", 0.0, 0.8333, 0.2678], ["H", 0.0, 0.3333, 0.2678], ["O", 0.8203, 0.8044, 0.722], ["Zr", 0.8672, 0.9834, 0.7571], ["Hf", 0.3872, 0.0343, 0.933], ["O", 0.6706, 0.3493, 0.963], ["Zr", 0.13, 0.2166, 0.8163], ["O", 0.664, 0.8324, 0.6587], ["O", 0.8105, 0.3225, 0.7159], ["O", 0.1738, 0.9981, 0.7157], ["N", 0.7721, 0.106, 0.7684], ["Zr", 0.9749, 0.323, 0.9343], ["N", 0.6605, 0.7848, 0.7742], ["O", 0.6933, 0.5394, 0.9022], ["N", 0.4875, 0.4988, 0.6642], ["O", 0.0641, 0.2271, 0.9077], ["Zr", 0.9204, 0.0653, 0.8801], ["Zr", 0.8041, 0.505, 0.9359], ["O", 0.8996, 0.4732, 0.8556], ["Zr", 0.647, 0.5965, 0.7562], ["O", 0.2136, 0.8606, 0.7745], ["N", 0.3091, 0.3183, 0.7182], ["N", 0.9638, 0.1354, 0.7225], ["Hf", 0.9385, 0.2927, 0.7477], ["O", 0.3482, 0.8464, 0.9081], ["Hf", 0.3063, 0.837, 0.8182], ["O", 0.6276, 0.9595, 0.7123], ["O", 0.822, 0.1602, 0.6593], ["O", 0.6567, 0.816, 0.9619], ["O", 0.471, 0.1794, 0.7814], ["O", 0.6602, 0.4994, 0.7142], ["Hf", 0.6125, 0.1129, 0.7975], ["O", 0.571, 0.3143, 0.8511], ["Zr", 0.2871, 0.5308, 0.8709], ["O", 0.3299, 0.1657, 0.6622], ["O", 0.1054, 0.6517, 0.8222], ["O", 0.7023, 0.4973, 0.7867], ["O", 0.1525, 0.5347, 0.901], ["Hf", 0.5304, 0.3939, 0.8136], ["N", 0.138, 0.388, 0.8409], ["O", 0.8522, 0.7193, 0.846], ["N", 0.7402, 0.0748, 0.8755], ["O", 0.3179, 0.226, 0.8274], ["Hf", 0.2766, 0.4389, 0.7544], ["Hf", 0.8405, 0.4905, 0.6888], ["N", 0.4826, 0.0257, 0.8377], ["Zr", 0.5186, 0.9215, 0.8769], ["O", 0.3282, 0.6726, 0.6595], ["Hf", 0.28, 0.2879, 0.9328], ["Zr", 0.694, 0.6795, 0.8754], ["O", 0.8291, 0.3524, 0.9094], ["O", 0.4817, 0.1439, 0.7115], ["O", 0.4849, 0.8953, 0.7873], ["O", 0.5473, 0.739, 0.893], ["Zr", 0.184, 0.6827, 0.9351], ["O", 0.4989, 0.0054, 0.6596], ["Zr", 0.2627, 0.0536, 0.7609], ["Hf", 0.4844, 0.3259, 0.6922], ["N", 0.466, 0.4702, 0.9586], ["Zr", 0.1232, 0.1696, 0.695], ["N", 0.8299, 0.6684, 0.6642], ["Hf", 0.1364, 0.6466, 0.7477], ["Hf", 0.9953, 0.8248, 0.6911], ["O", 0.9713, 0.0551, 0.8376], ["Zr", 0.3627, 0.1121, 0.864], ["Zr", 0.3317, 0.9512, 0.6901], ["O", 0.199, 0.9001, 0.8491], ["O", 0.0106, 0.7052, 0.9069], ["O", 0.1647, 0.3306, 0.6615], ["N", 0.1579, 0.8393, 0.6627], ["O", 0.7811, 0.2583, 0.8222], ["O", 0.9954, 0.6647, 0.7176], ["N", 0.3907, 0.7282, 0.8428], ["N", 0.9978, 0.5071, 0.9585], ["Zr", 0.3045, 0.522, 0.6888], ["O", 0.8664, 0.8706, 0.898], ["O", 0.0097, 0.0094, 0.9621], ["Zr", 0.0087, 0.6943, 0.8599], ["O", 0.5097, 0.0143, 0.9637], ["O", 0.005, 0.9967, 0.6623], ["O", 0.3666, 0.4394, 0.9001], ["O", 0.1555, 0.3305, 0.9621], ["Zr", 0.681, 0.1437, 0.6902], ["Zr", 0.4998, 0.6556, 0.9388], ["N", 0.1508, 0.4881, 0.7234], ["N", 0.1805, 0.8589, 0.9579], ["O", 0.8408, 0.1757, 0.9624], ["O", 0.3199, 0.8122, 0.7227], ["N", 0.3362, 0.666, 0.9601], ["N", 0.5173, 0.1238, 0.8951], ["N", 0.0956, 0.3157, 0.7795], ["O", 0.3447, 0.1724, 0.9623], ["O", 0.0863, 0.0492, 0.7761], ["O", 0.3124, 0.6423, 0.7739], ["Hf", 0.7174, 0.2621, 0.87], ["O", 0.9869, 0.4971, 0.6603], ["Zr", 0.5081, 0.8225, 0.7433], ["Zr", 0.0416, 0.9007, 0.9295], ["Zr", 0.6516, 0.6889, 0.688], ["N", 0.662, 0.3275, 0.6643], ["N", 0.4821, 0.6358, 0.7208], ["O", 0.9736, 0.4839, 0.772], ["O", 0.8508, 0.6848, 0.9614], ["Hf", 0.9922, 0.433, 0.8181], ["Hf", 0.4862, 0.6797, 0.8056], ["N", 0.4504, 0.4874, 0.782], ["O", 0.5455, 0.5741, 0.8383], ["N", 0.2267, 0.076, 0.9067]]}, "structure_after_r2scan": {"lattice_angstrom": [[9.228, 5.328, 0.0], [-9.228, 5.328, 0.0], [0.0, 0.0, 43.961]], "sites_fractional": [["Si", 0.9991, 0.4991, 0.6233], ["Si", 0.1665, 0.8324, 0.6242], ["Si", 0.9997, 0.9969, 0.6239], ["Si", 0.1646, 0.3317, 0.6232], ["Si", 0.3327, 0.6695, 0.6231], ["Si", 0.3321, 0.1658, 0.6236], ["Si", 0.4979, 0.4995, 0.6245], ["Si", 0.6666, 0.8336, 0.6224], ["Si", 0.5005, 0.0013, 0.6203], ["Si", 0.6665, 0.3312, 0.6246], ["Si", 0.8327, 0.6648, 0.6244], ["Si", 0.8324, 0.1643, 0.6226], ["C", 0.1657, 0.6663, 0.6092], ["C", 0.3317, 1.0, 0.6088], ["C", 0.1652, 0.1653, 0.6098], ["C", 0.3315, 0.5, 0.6098], ["C", 0.4999, 0.8334, 0.6085], ["C", 0.4994, 0.3327, 0.61], ["C", 0.6659, 0.6652, 0.6095], ["C", 0.8349, 0.999, 0.6092], ["C", 0.6678, 0.1674, 0.6082], ["C", 0.832, 0.4988, 0.6094], ["C", 0.9992, 0.8317, 0.6096], ["C", 0.9996, 0.3324, 0.6094], ["Si", 0.1662, 0.6666, 0.5663], ["Si", 0.3325, 0.9999, 0.566], ["Si", 0.1662, 0.1662, 0.5663], ["Si", 0.3329, 0.4999, 0.5664], ["Si", 0.4998, 0.8328, 0.5657], ["Si", 0.5002, 0.3333, 0.5666], ["Si", 0.6666, 0.6659, 0.5664], ["Si", 0.8339, 0.9996, 0.5661], ["Si", 0.6671, 0.1675, 0.5657], ["Si", 0.8327, 0.4998, 0.5664], ["Si", 0.9995, 0.8327, 0.5664], ["Si", 1.0, 0.3333, 0.5662], ["C", 0.1667, 0.5, 0.5519], ["C", 0.3333, 0.8333, 0.5519], ["C", 0.1667, 1.0, 0.5519], ["C", 0.3333, 0.3333, 0.5519], ["C", 0.5, 0.6667, 0.5519], ["C", 0.5, 0.1667, 0.5519], ["C", 0.6667, 0.5, 0.5519], ["C", 0.8333, 0.8333, 0.5519], ["C", 0.6667, 1.0, 0.5519], ["C", 0.8333, 0.3333, 0.5519], ["C", 0.0, 0.6667, 0.5519], ["C", 0.0, 0.1667, 0.5519], ["Si", 0.1667, 0.5, 0.5088], ["Si", 0.3333, 0.8333, 0.5088], ["Si", 0.1667, 1.0, 0.5088], ["Si", 0.3333, 0.3333, 0.5088], ["Si", 0.5, 0.6667, 0.5088], ["Si", 0.5, 0.1667, 0.5088], ["Si", 0.6667, 0.5, 0.5088], ["Si", 0.8333, 0.8333, 0.5088], ["Si", 0.6667, 1.0, 0.5088], ["Si", 0.8333, 0.3333, 0.5088], ["Si", 0.0, 0.6667, 0.5088], ["Si", 0.0, 0.1667, 0.5088], ["C", 0.1667, 0.6667, 0.4945], ["C", 0.3333, 0.0, 0.4945], ["C", 0.1667, 0.1667, 0.4945], ["C", 0.3333, 0.5, 0.4945], ["C", 0.5, 0.8333, 0.4945], ["C", 0.5, 0.3333, 0.4945], ["C", 0.6667, 0.6667, 0.4945], ["C", 0.8333, 0.0, 0.4945], ["C", 0.6667, 0.1667, 0.4945], ["C", 0.8333, 0.5, 0.4945], ["C", 0.0, 0.8333, 0.4945], ["C", 0.0, 0.3333, 0.4945], ["Si", 0.1667, 0.6667, 0.4515], ["Si", 0.3333, 0.0, 0.4515], ["Si", 0.1667, 0.1667, 0.4515], ["Si", 0.3333, 0.5, 0.4515], ["Si", 0.5, 0.8333, 0.4515], ["Si", 0.5, 0.3333, 0.4515], ["Si", 0.6667, 0.6667, 0.4515], ["Si", 0.8333, 0.0, 0.4515], ["Si", 0.6667, 0.1667, 0.4515], ["Si", 0.8333, 0.5, 0.4515], ["Si", 0.0, 0.8333, 0.4515], ["Si", 0.0, 0.3333, 0.4515], ["C", 1.0, 0.5, 0.4374], ["C", 0.1667, 0.8333, 0.4374], ["C", 0.0, 0.0, 0.4374], ["C", 0.1667, 0.3333, 0.4374], ["C", 0.3333, 0.6667, 0.4374], ["C", 0.3333, 0.1667, 0.4374], ["C", 0.5, 0.5, 0.4374], ["C", 0.6667, 0.8333, 0.4374], ["C", 0.5, 1.0, 0.4374], ["C", 0.6667, 0.3333, 0.4374], ["C", 0.8333, 0.6667, 0.4374], ["C", 0.8333, 0.1667, 0.4374], ["Si", 1.0, 0.5, 0.3943], ["Si", 0.1667, 0.8333, 0.3943], ["Si", 0.0, 0.0, 0.3943], ["Si", 0.1667, 0.3333, 0.3943], ["Si", 0.3333, 0.6667, 0.3943], ["Si", 0.3333, 0.1667, 0.3943], ["Si", 0.5, 0.5, 0.3943], ["Si", 0.6667, 0.8333, 0.3943], ["Si", 0.5, 1.0, 0.3943], ["Si", 0.6667, 0.3333, 0.3943], ["Si", 0.8333, 0.6667, 0.3943], ["Si", 0.8333, 0.1667, 0.3943], ["C", 0.1667, 0.6667, 0.3799], ["C", 0.3333, 0.0, 0.3799], ["C", 0.1667, 0.1667, 0.3799], ["C", 0.3333, 0.5, 0.3799], ["C", 0.5, 0.8333, 0.3799], ["C", 0.5, 0.3333, 0.3799], ["C", 0.6667, 0.6667, 0.3799], ["C", 0.8333, 0.0, 0.3799], ["C", 0.6667, 0.1667, 0.3799], ["C", 0.8333, 0.5, 0.3799], ["C", 0.0, 0.8333, 0.3799], ["C", 0.0, 0.3333, 0.3799], ["H", 0.1667, 0.6667, 0.3556], ["H", 0.3333, 0.0, 0.3556], ["H", 0.1667, 0.1667, 0.3556], ["H", 0.3333, 0.5, 0.3556], ["H", 0.5, 0.8333, 0.3556], ["H", 0.5, 0.3333, 0.3556], ["H", 0.6667, 0.6667, 0.3556], ["H", 0.8333, 0.0, 0.3556], ["H", 0.6667, 0.1667, 0.3556], ["H", 0.8333, 0.5, 0.3556], ["H", 0.0, 0.8333, 0.3556], ["H", 0.0, 0.3333, 0.3556], ["Si", 1.0, 0.5013, 0.9989], ["Si", 0.171, 0.84, 0.9982], ["Si", 0.0014, 0.0016, 0.9998], ["Si", 0.1654, 0.3342, 0.0012], ["Si", 0.3349, 0.6658, 0.9993], ["Si", 0.337, 0.1681, 0.0008], ["Si", 0.4938, 0.4922, 0.9983], ["Si", 0.6654, 0.8293, 0.9996], ["Si", 0.504, 0.0017, 0.0012], ["Si", 0.6674, 0.3352, 0.0008], ["Si", 0.8357, 0.6703, 0.0004], ["Si", 0.8313, 0.1645, 0.0009], ["C", 0.1677, 0.6693, 0.0128], ["C", 0.3355, 0.0015, 0.0144], ["C", 0.1684, 0.1679, 0.0141], ["C", 0.3324, 0.4993, 0.0145], ["C", 0.5011, 0.833, 0.0142], ["C", 0.5007, 0.3328, 0.0147], ["C", 0.6645, 0.6624, 0.0135], ["C", 0.8329, 0.998, 0.0136], ["C", 0.6686, 0.169, 0.0149], ["C", 0.8352, 0.5023, 0.0142], ["C", 0.003, 0.8363, 0.0139], ["C", 0.9989, 0.3338, 0.0142], ["Si", 0.1667, 0.6673, 0.0565], ["Si", 0.3332, 0.9999, 0.0573], ["Si", 0.167, 0.1668, 0.0572], ["Si", 0.3334, 0.5001, 0.0571], ["Si", 0.5, 0.8328, 0.0571], ["Si", 0.5001, 0.3336, 0.0573], ["Si", 0.6656, 0.6652, 0.0567], ["Si", 0.833, 0.9991, 0.057], ["Si", 0.667, 0.1672, 0.0575], ["Si", 0.8339, 0.5005, 0.0571], ["Si", 0.0008, 0.8338, 0.057], ["Si", 0.9998, 0.3339, 0.0572], ["C", 0.1667, 0.5, 0.0715], ["C", 0.3333, 0.8333, 0.0715], ["C", 0.1667, 1.0, 0.0715], ["C", 0.3333, 0.3333, 0.0715], ["C", 0.5, 0.6667, 0.0715], ["C", 0.5, 0.1667, 0.0715], ["C", 0.6667, 0.5, 0.0715], ["C", 0.8333, 0.8333, 0.0715], ["C", 0.6667, 1.0, 0.0715], ["C", 0.8333, 0.3333, 0.0715], ["C", 0.0, 0.6667, 0.0715], ["C", 0.0, 0.1667, 0.0715], ["Si", 0.1667, 0.5, 0.1145], ["Si", 0.3333, 0.8333, 0.1145], ["Si", 0.1667, 1.0, 0.1145], ["Si", 0.3333, 0.3333, 0.1145], ["Si", 0.5, 0.6667, 0.1145], ["Si", 0.5, 0.1667, 0.1145], ["Si", 0.6667, 0.5, 0.1145], ["Si", 0.8333, 0.8333, 0.1145], ["Si", 0.6667, 1.0, 0.1145], ["Si", 0.8333, 0.3333, 0.1145], ["Si", 0.0, 0.6667, 0.1145], ["Si", 0.0, 0.1667, 0.1145], ["C", 0.1667, 0.6667, 0.1289], ["C", 0.3333, 0.0, 0.1289], ["C", 0.1667, 0.1667, 0.1289], ["C", 0.3333, 0.5, 0.1289], ["C", 0.5, 0.8333, 0.1289], ["C", 0.5, 0.3333, 0.1289], ["C", 0.6667, 0.6667, 0.1289], ["C", 0.8333, 0.0, 0.1289], ["C", 0.6667, 0.1667, 0.1289], ["C", 0.8333, 0.5, 0.1289], ["C", 0.0, 0.8333, 0.1289], ["C", 0.0, 0.3333, 0.1289], ["Si", 0.1667, 0.6667, 0.1718], ["Si", 0.3333, 0.0, 0.1718], ["Si", 0.1667, 0.1667, 0.1718], ["Si", 0.3333, 0.5, 0.1718], ["Si", 0.5, 0.8333, 0.1718], ["Si", 0.5, 0.3333, 0.1718], ["Si", 0.6667, 0.6667, 0.1718], ["Si", 0.8333, 0.0, 0.1718], ["Si", 0.6667, 0.1667, 0.1718], ["Si", 0.8333, 0.5, 0.1718], ["Si", 0.0, 0.8333, 0.1718], ["Si", 0.0, 0.3333, 0.1718], ["C", 1.0, 0.5, 0.186], ["C", 0.1667, 0.8333, 0.186], ["C", 0.0, 0.0, 0.186], ["C", 0.1667, 0.3333, 0.186], ["C", 0.3333, 0.6667, 0.186], ["C", 0.3333, 0.1667, 0.186], ["C", 0.5, 0.5, 0.186], ["C", 0.6667, 0.8333, 0.186], ["C", 0.5, 1.0, 0.186], ["C", 0.6667, 0.3333, 0.186], ["C", 0.8333, 0.6667, 0.186], ["C", 0.8333, 0.1667, 0.186], ["Si", 1.0, 0.5, 0.2291], ["Si", 0.1667, 0.8333, 0.2291], ["Si", 0.0, 0.0, 0.2291], ["Si", 0.1667, 0.3333, 0.2291], ["Si", 0.3333, 0.6667, 0.2291], ["Si", 0.3333, 0.1667, 0.2291], ["Si", 0.5, 0.5, 0.2291], ["Si", 0.6667, 0.8333, 0.2291], ["Si", 0.5, 1.0, 0.2291], ["Si", 0.6667, 0.3333, 0.2291], ["Si", 0.8333, 0.6667, 0.2291], ["Si", 0.8333, 0.1667, 0.2291], ["C", 0.1667, 0.6667, 0.2434], ["C", 0.3333, 0.0, 0.2434], ["C", 0.1667, 0.1667, 0.2434], ["C", 0.3333, 0.5, 0.2434], ["C", 0.5, 0.8333, 0.2434], ["C", 0.5, 0.3333, 0.2434], ["C", 0.6667, 0.6667, 0.2434], ["C", 0.8333, 0.0, 0.2434], ["C", 0.6667, 0.1667, 0.2434], ["C", 0.8333, 0.5, 0.2434], ["C", 0.0, 0.8333, 0.2434], ["C", 0.0, 0.3333, 0.2434], ["H", 0.1667, 0.6667, 0.2678], ["H", 0.3333, 0.0, 0.2678], ["H", 0.1667, 0.1667, 0.2678], ["H", 0.3333, 0.5, 0.2678], ["H", 0.5, 0.8333, 0.2678], ["H", 0.5, 0.3333, 0.2678], ["H", 0.6667, 0.6667, 0.2678], ["H", 0.8333, 0.0, 0.2678], ["H", 0.6667, 0.1667, 0.2678], ["H", 0.8333, 0.5, 0.2678], ["H", 0.0, 0.8333, 0.2678], ["H", 0.0, 0.3333, 0.2678], ["O", 0.8305, 0.8071, 0.7207], ["Zr", 0.8739, 0.9609, 0.7569], ["Hf", 0.3931, 0.0347, 0.9338], ["O", 0.6716, 0.3492, 0.9635], ["Zr", 0.1342, 0.1867, 0.8131], ["O", 0.6673, 0.8316, 0.6595], ["O", 0.8146, 0.3156, 0.7159], ["O", 0.1774, 0.9941, 0.7141], ["N", 0.7588, 0.0741, 0.7648], ["Zr", 0.962, 0.3098, 0.9358], ["N", 0.6686, 0.7686, 0.7735], ["O", 0.6921, 0.5606, 0.9057], ["N", 0.4917, 0.499, 0.6641], ["O", 0.073, 0.238, 0.9093], ["Zr", 0.9509, 0.0967, 0.8746], ["Zr", 0.8028, 0.5064, 0.9363], ["O", 0.8951, 0.4477, 0.8543], ["Zr", 0.6361, 0.5727, 0.756], ["O", 0.1841, 0.8087, 0.7822], ["N", 0.3157, 0.3241, 0.7167], ["N", 0.9732, 0.1266, 0.7239], ["Hf", 0.9303, 0.2693, 0.7473], ["O", 0.3575, 0.8437, 0.9101], ["Hf", 0.3067, 0.8129, 0.8211], ["O", 0.5653, 0.9432, 0.7089], ["O", 0.8238, 0.1556, 0.6596], ["O", 0.6544, 0.8084, 0.9626], ["O", 0.449, 0.1137, 0.7777], ["O", 0.6624, 0.4932, 0.7136], ["Hf", 0.6071, 0.0881, 0.7974], ["O", 0.5732, 0.3028, 0.8527], ["Zr", 0.256, 0.51, 0.8694], ["O", 0.3291, 0.1684, 0.6615], ["O", 0.1318, 0.607, 0.83], ["O", 0.6879, 0.4662, 0.7858], ["O", 0.1386, 0.5588, 0.8955], ["Hf", 0.5403, 0.4027, 0.8181], ["N", 0.1054, 0.3239, 0.8454], ["O", 0.8775, 0.6997, 0.8495], ["N", 0.7557, 0.0758, 0.8756], ["O", 0.3291, 0.2203, 0.8283], ["Hf", 0.2738, 0.4285, 0.7548], ["Hf", 0.8466, 0.4873, 0.689], ["N", 0.486, 0.0096, 0.8384], ["Zr", 0.5302, 0.9162, 0.8791], ["O", 0.3335, 0.6752, 0.6607], ["Hf", 0.2842, 0.2966, 0.9341], ["Zr", 0.7301, 0.7063, 0.876], ["O", 0.8253, 0.3509, 0.9099], ["O", 0.4807, 0.1423, 0.7093], ["O", 0.4941, 0.8691, 0.7911], ["O", 0.5834, 0.7624, 0.8948], ["Zr", 0.1862, 0.6829, 0.9365], ["O", 0.5039, 0.0096, 0.6577], ["Zr", 0.2556, 0.993, 0.7588], ["Hf", 0.4845, 0.3223, 0.6909], ["N", 0.4635, 0.4684, 0.9593], ["Zr", 0.1311, 0.1657, 0.6945], ["N", 0.8347, 0.6643, 0.6644], ["Hf", 0.1275, 0.6302, 0.7497], ["Hf", 0.0057, 0.823, 0.6902], ["O", 0.9684, 0.0275, 0.8327], ["Zr", 0.3689, 0.0997, 0.8643], ["Zr", 0.3489, 0.941, 0.6905], ["O", 0.2057, 0.8728, 0.8523], ["O", 0.0036, 0.7022, 0.91], ["O", 0.1654, 0.3287, 0.6616], ["N", 0.1703, 0.8383, 0.6632], ["O", 0.7775, 0.2364, 0.8205], ["O", 0.9961, 0.6589, 0.7184], ["N", 0.4015, 0.7088, 0.845], ["N", 0.9974, 0.5002, 0.9588], ["Zr", 0.3066, 0.5168, 0.6888], ["O", 0.8979, 0.9007, 0.8952], ["O", 0.0112, 0.0061, 0.9623], ["Zr", 0.0249, 0.6626, 0.8649], ["O", 0.5117, 0.0136, 0.9645], ["O", 0.0088, 0.9931, 0.6622], ["O", 0.3566, 0.4629, 0.9028], ["O", 0.1524, 0.3254, 0.9632], ["Zr", 0.6786, 0.1433, 0.6888], ["Zr", 0.5029, 0.6536, 0.9373], ["N", 0.1557, 0.4831, 0.7235], ["N", 0.1834, 0.8578, 0.958], ["O", 0.8326, 0.1645, 0.9635], ["O", 0.3067, 0.8358, 0.7321], ["N", 0.3377, 0.6609, 0.9601], ["N", 0.524, 0.1139, 0.8958], ["N", 0.0923, 0.3037, 0.7809], ["O", 0.3419, 0.1708, 0.9627], ["O", 0.0947, 0.0286, 0.7745], ["O", 0.3169, 0.6337, 0.7725], ["Hf", 0.7214, 0.252, 0.8701], ["O", 0.9921, 0.4965, 0.6604], ["Zr", 0.5107, 0.8161, 0.7447], ["Zr", 0.0486, 0.9098, 0.9284], ["Zr", 0.6572, 0.6851, 0.6874], ["N", 0.6679, 0.3245, 0.6642], ["N", 0.4893, 0.6349, 0.7215], ["O", 0.9716, 0.4659, 0.7735], ["O", 0.8483, 0.678, 0.9629], ["Hf", 0.9896, 0.3988, 0.8179], ["Hf", 0.4975, 0.6743, 0.8064], ["N", 0.4451, 0.4757, 0.7845], ["O", 0.5818, 0.5889, 0.8382], ["N", 0.2387, 0.0807, 0.9063]]}, "definitions": "The barrier for holes is the channel's valence edge less the insulator's, and that for electrons is the insulator's conduction edge less the channel's. By our own rule, the glass's valence edge passes over one filled level for every 20 anions, which in oxides usually puts it 0.2 to 0.7 eV under the highest, and with nitrogen can put it further. Its conduction edge passes over up to as many empty levels that are spread over fewer than ten atoms.", "run_times": ["r²SCAN and HSE06 on the channel's crystal (8 atoms): 8 s on 16 vCPUs (Intel Xeon).", "melt, quench and vibrations of the glass with PET-MAD, 6 runs (104 atoms): 1,977 to 2,547 s each on 4 vCPUs (AMD EPYC).", "r²SCAN relaxation of the glass in the DFT code, 6 runs (104 atoms): 116 to 1,051 s each on 16 vCPUs (AMD EPYC, Intel Xeon).", "levels of the glass in the DFT code, once with HSE06 and twice with dielectric-dependent PBE0, 6 runs (104 atoms): 361 to 613 s each on 16 vCPUs (AMD EPYC, Intel Xeon).", "melt and quench of the insulator on the channel with PET-MAD, 10 runs (274 atoms): 1,309 to 3,996 s each on 16 vCPUs (AMD EPYC).", "r²SCAN relaxation of the stack in the DFT code, 10 runs (370 atoms): 213 to 628 s each on 16 vCPUs (AMD EPYC, Intel Xeon)."]}